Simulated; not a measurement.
{"formula": "ZnAlSbTe", "space_group": "R3m", "property": "self-trapping of a carrier as a small polaron", "of": {"carrier": "electron"}, "method": {"name": "r²SCAN+rVV10 supercell at one k-point, searched from several distortions in PBEsol, with the carrier's self-interaction avoided by taking its energy from an orbital of the distorted, neutral cell and its forces from a run with a twentieth of it", "program": "VASP 6.6.1, with our DFT code for the permittivities", "known_error": "In 34 cases in oxides and halides, of which only three were free holes, it agreed with measurement on whether a carrier traps itself."}, "notes": ["A starting distortion around a single atom was calculated for Al and Zn, and for no other element.", "The values leave out spin–orbit coupling.", "The remaining notes are on the crystal's structure and ground state.", "The gap in r²SCAN+rVV10 is typically 20 to 30% too narrow, by our tests.", "With spin–orbit coupling a gap in r²SCAN+rVV10 is usually too narrow, so it needn't be nearer the real one than the gap without."], "values": {"trapping_energy_eV": 0.0}, "structure": {"cell": {"a": 4.33, "c": 21.197}, "sites": [["Zn", "3a", 0, 0, 0], ["Al", "3a", 0, 0, 0.4969], ["Sb", "3a", 0, 0, 0.1229], ["Te", "3a", 0, 0, 0.6225]], "relaxed_in": "r²SCAN+rVV10", "starting_structure": "a calculated one from the Alexandria database"}, "ground_state": {"method": "r²SCAN+rVV10", "program": "our DFT code", "energy_above_hull_meV_per_atom": 9, "magnetic_order": "none"}, "notes_on_the_results": {"notes": ["The supercell has 48 atoms, and its images lie 11.5 Å apart. In that cell, at one mean-value k-point, away from Γ, VASP relaxed two starting distortions with PBEsol, in which none bound the electron, and then the likeliest of them with r²SCAN+rVV10. In r²SCAN+rVV10, at that k-point, the undistorted cell's lowest empty orbital is 32% on Al, 30% on Sb, 20% on Zn and 17% on Te, counting only what lies within spheres about the atoms, which would miss much of it if it is s-like.", "No self-trapped electron was found. From the likeliest starting structure it spread too far to count as localised in both functionals, even when the forces that it exerts on the atoms were artificially increased. So the trapping energy is given as 0. A large polaron, wider than the cell, isn't ruled out."]}, "run_times": {"this_property": ["Our DFT code, r²SCAN single point, 2 runs (4 atoms): 4 s (108 k-points) and 7 s (392 k-points) on 4 vCPUs (Intel Xeon 6975P-C).", "Our DFT code, r²SCAN single point with band energies, 2 runs (4 atoms, 108 k-points): 7 s (bands at 68 k-points) and 7 s (bands at 9 k-points) on 4 vCPUs.", "Our DFT code, r²SCAN DFPT Γ-point phonons, permittivity and Born charges with their ground state (4 atoms, 196 k-points, further k-points of its own for the field's response): 30 s on 16 vCPUs (AMD EPYC)."]}}